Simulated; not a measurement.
{"material": "amorphous Zn₅₃Si₂₈W₁₉ oxide", "family": "amorphous oxide semiconductors", "design": {"base": "Zn", "second": "Si", "second_percent": 28, "third": "W", "third_percent": 19, "fourth": null, "fourth_percent": 0}, "nominal_atomic_percent": {"O": 62.41, "Si": 10.53, "W": 7.14, "Zn": 19.92}, "method": "One cell of this glass, which learned potentials quenched from the melt and DFT then relaxed. One cell's values scatter about the glass's. Springs kept the hot anions from pairing. So fast a quench leaves more disorder than a real glass has, and the composition may really crystallise or unmix. VASP then calculated the cells in r²SCAN+rVV10 at one k-point, without spin. A cell counts as relaxed if no force is over 0.15 eV/Å. A learned potential proposes how the ions follow a strain or a field, and directions in which it slides are pinned. That can leave one cell's modulus a fifth too high. The moduli are Voigt's averages, an upper bound. Neighbours are counted within 1.32 times the cation's usual distance to its three nearest anions, and their means are over the cations. The mean bond length averages each kind of bond's median. The formation energy is from the elements' crystals and molecules, whose runs had their own cutoff and k-meshes, with no correction. The electrons' responses are plain r²SCAN's. The spectrum is of independent electrons on a finer mesh, with the empty bands raised by HSE06's shift. Tauc's line is fitted where α is 30,000 to 200,000 per cm, and no gap is given where it ends well below the cells' lowest transitions. The index is at 633 nm, from ε∞ in a finite field, with that spectrum's dispersion.", "check_against_measurements": {"summary": "Against measurements on dense films and bulk glasses of oxides and oxynitrides, this method's mean error, and its root-mean-square error in a change, were: density 1% low and 5% (45 cases); Young's modulus 18% low and 21% (29 cases); index 1% high and 3% (34 cases); dielectric constant κ 3% low and 37% (76 cases); Tauc gap 13% low and 23% (31 cases, and 1 with no value). Over amorphous materials of all sorts, they were 1% high and 2% for 50 bond lengths, and 1% high and 13% for 53 coordination numbers. No formation energy or thermal conductivity was compared.", "properties": {"density": {"bar": "met", "least_change_taken_as_resolved": "12%"}, "Young's modulus": {"bar": "missed, with an error in a change of 21% (23% among films), against a bar of 11% and 64% for predicting no change", "least_change_taken_as_resolved": "26%"}, "refractive index": {"bar": "missed, with an error in a change of 4.1% among films, against a bar of 3.5% and 19% for predicting no change", "least_change_taken_as_resolved": "7%"}, "dielectric constant κ": {"bar": "missed, with an error in a change of 37% (45% among films), against a bar of 15% and 90% for predicting no change", "least_change_taken_as_resolved": "57%"}, "mean bond length": {"bar": "missed, with an error in a change of 2.7% among films, against a bar of 2% and 22% for predicting no change", "least_change_taken_as_resolved": "4%"}, "mean coordination number": {"bar": "missed, with an error in a change of 13% (15% among films), against a bar of 10% and 69% for predicting no change", "least_change_taken_as_resolved": "17%"}}}, "atoms_in_the_cell": {"O": 61, "Si": 10, "W": 7, "Zn": 20}, "density_g_per_cm3": 4.959, "youngs_modulus_gpa": 70.007, "mean_coordination": 4.324, "mean_bond_length_angstrom": 1.873, "formation_energy_ev_per_atom": -2.175, "bulk_modulus_gpa": 54.972, "shear_modulus_gpa": 27.182, "failures": [], "structure_from_the_learned_potential": {"cubic_cell_side_angstrom": 10.952, "positions_angstrom": {"O": [[6.358, 1.87, 10.344], [6.95, 7.46, 3.173], [3.971, 8.855, 2.968], [7.578, 1.635, 7.846], [8.57, 6.242, 8.756], [10.536, 6.376, 1.374], [4.616, 3.478, 1.577], [1.233, 8.39, 2.857], [4.489, 0.143, 1.365], [4.358, 6.243, 1.979], [0.271, 2.872, 2.843], [5.111, 3.397, 8.27], [2.292, 10.84, 2.802], [7.83, 7.372, 6.017], [4.47, 0.009, 4.185], [10.342, 0.355, 7.33], [4.196, 8.897, 9.749], [9.118, 9.444, 2.026], [5.256, 6.137, 6.77], [1.189, 8.671, 8.526], [9.566, 9.103, 9.564], [2.532, 2.364, 7.076], [9.26, 2.003, 5.8], [5.723, 8.404, 0.869], [2.886, 2.823, 3.627], [9.201, 4.64, 4.15], [5.088, 3.014, 5.644], [1.854, 10.118, 0.144], [7.193, 0.669, 5.151], [8.709, 0.972, 2.932], [9.526, 7.518, 4.202], [0.508, 3.111, 5.469], [10.884, 3.484, 8.182], [3.174, 5.327, 5.561], [10.575, 5.391, 6.468], [3.73, 1.121, 9.428], [1.843, 9.732, 5.151], [8.211, 7.57, 0.765], [6.806, 10.198, 2.807], [0.442, 3.85, 0.342], [8.975, 9.853, 5.42], [2.576, 3.798, 9.523], [8.599, 0.512, 9.931], [2.722, 6.188, 8.057], [2.038, 1.779, 0.929], [3.357, 7.96, 6.306], [1.989, 4.938, 1.896], [2.201, 6.922, 0.246], [7.975, 10.095, 7.727], [8.159, 4.135, 6.673], [6.79, 5.147, 0.8], [6.831, 9.58, 9.96], [0.608, 1.025, 9.79], [0.263, 5.998, 9.624], [10.374, 8.092, 6.711], [6.261, 4.958, 3.694], [6.117, 7.078, 9.451], [8.672, 3.114, 9.804], [10.664, 0.5, 1.193], [6.241, 1.832, 2.949], [10.82, 10.531, 3.635]], "Si": [[3.632, 6.413, 6.717], [7.216, 0.681, 3.509], [8.258, 9.997, 9.334], [5.683, 8.444, 10.152], [9.815, 10.881, 2.429], [3.892, 10.468, 2.727], [9.192, 8.206, 5.628], [7.705, 1.829, 9.533], [1.086, 0.54, 0.332], [1.319, 9.834, 3.632]], "W": [[8.635, 0.412, 6.47], [3.544, 2.661, 8.592], [9.809, 4.009, 5.68], [5.521, 4.95, 2.01], [1.798, 3.13, 2.178], [0.816, 5.658, 0.379], [7.261, 8.582, 1.893]], "Zn": [[4.713, 1.915, 4.211], [6.932, 6.739, 7.619], [2.607, 7.76, 9.405], [3.82, 9.221, 4.993], [2.406, 3.571, 5.422], [10.175, 7.488, 8.578], [2.881, 7.616, 1.969], [10.349, 7.892, 2.55], [0.19, 10.236, 8.956], [7.967, 6.18, 4.328], [7.658, 6.223, 10.429], [5.618, 1.753, 1.08], [3.657, 10.558, 10.609], [0.526, 1.917, 7.107], [10.587, 2.68, 9.968], [1.22, 4.943, 8.164], [6.532, 2.935, 6.849], [5.159, 4.859, 5.281], [9.081, 4.44, 8.426], [1.34, 8.614, 6.62]]}}, "structure_relaxed_by_dft": {"cubic_cell_side_angstrom": 10.885, "positions_angstrom": {"O": [[6.222, 1.675, 10.272], [6.814, 7.493, 3.287], [3.925, 8.767, 2.926], [7.499, 1.578, 7.819], [8.546, 6.241, 8.728], [10.639, 6.383, 1.107], [4.479, 3.38, 1.558], [1.178, 8.302, 2.776], [4.436, 0.098, 1.291], [4.348, 6.148, 2.003], [0.286, 2.868, 2.861], [5.163, 3.619, 8.397], [2.225, 10.738, 2.695], [7.842, 7.208, 5.958], [4.395, 0.004, 4.113], [10.25, 0.291, 7.296], [4.257, 8.962, 9.592], [9.006, 9.411, 1.943], [5.27, 6.075, 6.655], [1.265, 8.577, 8.423], [9.62, 9.039, 9.564], [2.383, 3.031, 7.386], [9.139, 1.929, 5.74], [5.627, 8.251, 0.881], [2.871, 2.82, 3.65], [9.12, 4.458, 4.075], [4.99, 2.949, 5.725], [1.795, 10.13, 10.842], [7.114, 0.575, 5.142], [8.627, 0.995, 2.915], [9.469, 7.415, 4.073], [0.504, 2.897, 5.499], [10.628, 3.47, 8.137], [3.184, 5.342, 5.379], [10.623, 5.266, 6.259], [3.595, 1.383, 9.379], [1.826, 9.664, 5.065], [8.153, 7.369, 0.951], [6.716, 10.164, 2.758], [0.451, 3.787, 0.353], [8.901, 9.702, 5.412], [2.785, 4.138, 10.032], [8.591, 0.526, 9.901], [2.751, 6.047, 7.919], [2.058, 1.782, 0.927], [3.386, 7.937, 6.282], [1.979, 4.958, 1.916], [2.36, 6.867, 0.145], [7.9, 9.959, 7.764], [8.096, 4.109, 6.609], [6.69, 4.99, 0.704], [6.939, 9.453, 10.113], [0.568, 1.132, 9.683], [0.389, 5.906, 9.393], [10.368, 7.933, 6.611], [6.279, 4.843, 3.631], [6.081, 7.047, 9.374], [8.45, 3.124, 9.808], [10.585, 0.54, 1.166], [6.167, 1.854, 2.975], [10.707, 10.449, 3.594]], "Si": [[3.653, 6.365, 6.592], [7.142, 0.685, 3.507], [8.293, 9.912, 9.356], [5.678, 8.408, 10.11], [9.718, 10.829, 2.384], [3.827, 10.373, 2.653], [9.175, 8.055, 5.536], [7.595, 1.771, 9.5], [1.065, 0.629, 0.294], [1.267, 9.738, 3.557]], "W": [[8.562, 0.319, 6.464], [3.534, 3.069, 8.836], [9.72, 3.848, 5.616], [5.467, 4.822, 1.968], [1.809, 3.145, 2.171], [0.996, 5.559, 0.199], [7.153, 8.514, 1.921]], "Zn": [[4.623, 1.891, 4.247], [6.901, 6.704, 7.564], [2.728, 7.673, 9.243], [3.814, 9.162, 4.936], [2.306, 3.628, 5.392], [10.184, 7.438, 8.522], [2.847, 7.5, 1.946], [10.229, 7.778, 2.358], [0.358, 10.119, 9.045], [7.911, 6.06, 4.236], [7.624, 6.183, 10.399], [5.56, 1.704, 1.111], [3.639, 10.619, 10.407], [0.477, 1.902, 7.242], [10.363, 2.712, 9.967], [1.069, 4.952, 7.763], [6.437, 2.925, 6.918], [5.153, 4.758, 5.198], [8.909, 4.419, 8.397], [1.349, 8.549, 6.522]]}}, "run_times": ["melt and quench on the learned potential PET-MAD-S 1.6 (with VASP's single points, to correct its pressure), 6 runs (96 to 101 atoms): 2,150 to 3,484 s each on 16 vCPUs (AMD EPYC, Intel Xeon).", "r²SCAN+rVV10 relaxation in VASP, 6 runs (96 to 101 atoms): 930 to 3,825 s each on 16 vCPUs (AMD EPYC, Intel Xeon).", "r²SCAN response to a field in VASP, 4 runs (96 to 101 atoms): 2,972 to 3,815 s each on 16 vCPUs (AMD EPYC).", "r²SCAN+rVV10 force constants in VASP, 4 runs (96 to 101 atoms): 1,142 to 2,319 s each on 16 vCPUs (AMD EPYC).", "r²SCAN+rVV10 elastic constants in VASP, 6 runs (96 to 101 atoms): 1,708 to 3,000 s each on 16 vCPUs (AMD EPYC, Intel Xeon).", "HSE06 levels in VASP, 4 runs (96 to 101 atoms): 231 to 332 s each on 16 vCPUs (AMD EPYC, Intel Xeon).", "r²SCAN optical spectrum in VASP, 4 runs (96 to 101 atoms): 1,275 to 2,354 s each on 16 vCPUs (AMD EPYC, Intel Xeon).", "r²SCAN response to a field in VASP (again, by damped steps, as the Born charges had missed their sum rule) (96 atoms): 3,813 s on 16 vCPUs (AMD EPYC)."]}